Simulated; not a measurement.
{"formula": "YZnGa", "space_group": "Immm", "property": "optical response and colour of a metal", "method": {"name": "r²SCAN", "program": "dft", "known_error": "In our tests on 21 metals, its reflectance near 633 nm missed the measured one by 4 percentage points in the median, but by 19 to 28 in copper, TiN and AuAl₂, and in an earlier test by 38 in VN."}, "notes": ["The spectrum is that of independent particles, without local fields or spin–orbit coupling. The free electrons' damping isn't calculated, but taken as 0.1 eV. The transitions between bands are smeared by 0.1 eV, and their lifetimes, which would smooth peaks and dips, are left out.", "A reflectance is a flat surface's at normal incidence, and the colour is that of its mirror reflection in daylight. They and ε are means over polarisations. The film is free-standing and has that mean ε, and the sunlight is AM1.5G. The sphere is far smaller than the wavelength, and a value for a range is a mean over photon energy. The dip is the lowest clear local minimum from 390 to 750 nm, and its place is only rough.", "The lowest plasmon is taken as the first energy at which ε₁ rises through zero with an ε₂ under 2, or under 5 if that zero is sharp. The strongest peak of energy loss can lie far higher. Over 8 eV ε₁ often grazes zero, so the plasmon can be many eV wide, and another zero could have counted. Its energy hasn't been tested against measurement."], "caution": "The crystal's structure or ground state is in some doubt; see the notes after the results.", "structure": {"cell": {"a": 4.339, "b": 7.355, "c": 7.551}, "sites": [["Y", "4g", 0, 0.2523, 0], ["Zn", "4i", 0, 0, 0.3336], ["Ga", "4j", 0.5, 0, 0.167]], "relaxed_in": "r²SCAN", "starting_structure": "a calculated one from the Alexandria database"}, "values": {"unscreened_plasma_energy_of_free_electrons_eV": 4.5, "least_unscreened_plasma_energy_over_polarisations_eV": 4.09, "polarisation_of_plasmon_and_onset": "along c", "lowest_plasmon_eV": 13.69, "interband_onset_eV": null, "reflectance_percent": {"450 nm": 41, "550 nm": 42, "633 nm": 52, "650 nm": 54}, "permittivity_at_633_nm": {"ε1": -3.3, "ε2": 12}, "dip_in_reflectance": {"wavelength_nm": 520, "reflectance_percent": 39}, "interband_ε2": {"0.5 eV": 59, "0.75 eV": 20, "1 eV": 17, "1.25 eV": 18, "1.5 eV": 26, "2 eV": 12, "3 eV": 12, "5 eV": 9.7}, "plasmonic_quality_−ε1/ε2_at_633_nm": 0.27, "colour_CIELAB": {"L*": 72, "a*": 8, "b*": 3, "C*": 9}, "sunlight_absorbed_by_an_opaque_piece_percent": 45, "daylight_through_a_10_nm_film_percent": 39, "width_of_hyperbolic_range_eV": 0.0, "absorption_of_a_small_sphere_in_water_um2_per_um3": {"400 to 700 nm": 18, "700 to 1350 nm": 6.5}, "mean_interband_ε2_from_800_to_2500_nm": 23}, "ground_state": {"method": "r²SCAN", "program": "dft", "energy_above_hull_meV_per_atom": 38, "magnetic_order": "none"}, "notes_on_the_results": {"notes": ["The free electrons' plasma energy is 4.50 eV (4.1 along a, 4.7 along b and 4.7 along c). The plasmon is given for light polarised along c, where the crystal conducts best. That polarisation's ε₁ first rises through zero at 1.07 eV, but with an ε₂ of 12 that is too damped to count as a plasmon. The lowest zero that is sharp, or has little loss, is the plasmon at 13.69 eV.", "Up to 8 eV, the mean ε₂ of the transitions between bands has local peaks of 26 at 1.5 eV and 14 at 4.2 eV. For light polarised along c, the ε₂ of the transitions between bands is already over 1 at 0.3 eV, the lowest energy that is looked at, so no onset is given. A clear window, in which it stays under 1 just above the plasmon, is looked for only where the plasmon lies under 5 eV.", "At 633 nm, depending on the polarisation, it reflects 53% along a, 51% along b and 52% along c, a contrast of 2 points.", "Between 0.5 and 5 eV, a small sphere of it in water absorbs with its most prominent peak at 2.24 eV, where its cross-section for each volume is 21 μm² per μm³ and ε is 0.23 + 8.6i for the polarisation that absorbs most. By 5 eV that cross-section has risen further, to 59. The sphere's plasmon needs ε₁ near −3.5 and a small ε₂.", "From 2.83 eV to 4.26 eV, ε₁ is negative for one polarisation and positive for another, and that is the widest of several such stretches. But to count as hyperbolic it has to be larger in size than ε₂ in both, and no such range is 0.05 eV wide. Within that stretch it comes nearest at 3.97 eV, where ε is 4.5 + 15i along a, −2.7 + 8.8i along b and 3.4 + 15i along c.", "The remaining notes are on the crystal's structure and ground state.", "The crystal's relaxation began in space group C2/m with 6 atoms in the primitive cell, and ended within 0.03 Å of the higher symmetry of space group Immm.", "The crystal lies 38 meV per atom above another structure of this formula, one built by analogy with a form of ErZnGa, in space group P6_3mc.", "Another structure of this formula, one from the Materials Project in space group P6_3/mmc, lies 13 meV per atom below the crystal."]}, "run_times": {"this_property": ["r²SCAN single point with independent-particle optics (6 atoms, 500 k-points, 250-point k-mesh for the optics, 83 bands, k·p interpolation between the k-points): 71 s on 4 vCPUs (Intel Xeon)."]}}